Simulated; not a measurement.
{"formula": "SrCeAg2Br8", "space_group": "P-1", "property": "orbital make-up of the electronic states", "method": {"name": "r²SCAN+rVV10, with Löwdin's projections of the states", "program": "our DFT code", "known_error": "In our tests on 61 crystals, our DFT code and VASP agreed within 0.05 eV on a centre and 1 point on a share nine times in ten, but another choice of orbitals often changes a share by 10 to 60% of itself, and typically moves a centre by 0.1 eV, or by 0.3 for an early metal's d and 0.7 for a metal's p."}, "notes": ["Our DFT code projects the states on free atoms' orbitals, made orthogonal by Löwdin's method, and our own script averages over energy, so counts and shares are approximate.", "A shell's centre is the mean energy of the middle 80% of its filled states, over all its element's atoms, and its marks are the means around their 10% and 90% points. Its count includes its share of the bonds, so a formally empty shell has one too.", "Energies are from the valence-band top, and states are counted down to −12 eV, or −17 for Ce 5d and Br 4p. A shell may have gaps between its marks, so its centre is a mean and needn't be a level. Weight in a distant band can pull a mark far out, and the centre too.", "The shares of the highest filled and the lowest empty state are means over any states that are degenerate with them. Those within 0.3 eV can differ, since a flatter band nearby can outweigh that state.", "The rest of the states lies in shells that aren't named, such as most elements' outer s, or in no orbital, as between the atoms. Most metals' empty p shells aren't projected on, so their neighbours' counts and shares take in part of that weight.", "The empty d shell of Sr is projected on for the shares, and not for the counts.", "The d shells of Sr and Ce are wide enough to take in part of the neighbours' states, so their weight in the filled states can be too high.", "These states are calculated without spin–orbit coupling, which would split Br 4p and Ce 4f.", "The remaining notes are on the crystal's structure and ground state.", "r²SCAN leaves the 4f electron of trivalent Ce at the Fermi level, which can make an insulator a metal. A partly filled 4f shell has several states in r²SCAN, and a calculation can end in one that is up to 0.1 eV per atom above the lowest.", "r²SCAN+rVV10 puts Cu's and Ag's filled d levels too high, so such a compound's gap is typically 1 to 2 eV too narrow, and can close."], "caution": "The crystal's structure or ground state is in some doubt; see the notes after the results.", "values": {"filled_shells": {"Ag 4d": {"electrons_per_atom": 9.9, "centre_eV": -2.24, "lower_mark_eV": -3.5, "upper_mark_eV": -0.7}, "Ce 5d": {"electrons_per_atom": 2.0, "centre_eV": null, "lower_mark_eV": null, "upper_mark_eV": -1.7}, "Ce 4f": {"electrons_per_atom": 1.0, "centre_eV": -1.52, "lower_mark_eV": -2.5, "upper_mark_eV": -0.5}, "Br 4p": {"electrons_per_atom": 5.4, "centre_eV": -2.24, "lower_mark_eV": -3.5, "upper_mark_eV": -0.8}}, "shares_within_0.3_eV_of_the_valence_band_top_percent": {"Br 4p": 59, "Ag 4d": 34, "Ce 4f": 3, "Sr 4d": 1, "Ce 5d": 1, "the rest": 3}, "shares_within_0.3_eV_of_the_conduction_band_bottom_percent": {"Ce 4f": 96, "Br 4p": 4}, "shares_of_the_highest_filled_state_percent": {"Br 4p": 58, "Ag 4d": 37, "Ce 5d": 1, "the rest": 4}, "shares_of_the_lowest_empty_state_percent": {"Ce 4f": 100}}, "structure": {"cell": {"a": 6.736, "b": 6.874, "c": 8.922, "alpha": 109.04, "beta": 89.92, "gamma": 101.57}, "sites": [["Ag", "2i", 0.5105, 0.7093, 0.192], ["Sr", "1a", 0, 0, 0], ["Ce", "1b", 0, 0, 0.5], ["Br", "2i", 0.0848, 0.7251, 0.201], ["Br", "2i", 0.1272, 0.7671, 0.6705], ["Br", "2i", 0.3848, 0.2418, 0.5167], ["Br", "2i", 0.4227, 0.262, 0.0875]], "relaxed_in": "r²SCAN+rVV10", "starting_structure": "a calculated one from the Alexandria database"}, "ground_state": {"method": "r²SCAN+rVV10", "program": "our DFT code", "energy_above_hull_meV_per_atom": 55, "magnetic_order": "none"}, "notes_on_the_results": {"notes": ["Part of Ce 5d lies far down, among the s bands, which pull its lower mark down to −14.5 eV, and can pull its centre too, which comes out at −4.11 eV, so neither is given as a value.", "The remaining notes are on the crystal's structure and ground state.", "Its Ce comes out tetravalent, with no moment, which is doubtful in a compound without N, O, F or Cl: in our tests Ce was trivalent in all 30 such compounds that had a gap and a measured structure, though most of their formulas ask for that. So the real crystal, if it exists, may have moments on Ce, and then a narrower gap or none, whatever the method's usual error."]}, "run_times": {"this_property": ["Our DFT code, r²SCAN+rVV10 single point with density of states, 2 runs (12 atoms, 100 k-points, 567-point k-mesh for the density of states): 1.9 to 2.7 min each on 16 vCPUs (Intel Xeon).", "Of these, the runs added for the analysis of the shells (methods run: r²SCAN+rVV10) used 43 vCPU-minutes.", "Of these, the runs added for the analysis of the band edges (methods run: r²SCAN+rVV10) used 31 vCPU-minutes.", "A calculation may also rest on runs that weren't added for it."]}}